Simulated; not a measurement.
{"formula": "C4H14O6P2Sn", "space_group": "P2_1/c", "property": "phonon spectrum", "method": {"name": "harmonic phonons by finite displacements in r²SCAN+rVV10", "program": "The DFT code for the forces and phonopy 4.13 for the interpolation, with our own scripts for the force constants and sums", "known_error": "In our tests of r²SCAN on insulators without moments, the highest optical frequency at Γ, without any longitudinal shift, was typically 1.3% from the measured one (91 crystals) and the entropy at 298 K 1.2% (62), with nine in ten within about 6 and 4%, but one soft polar mode was 30% too low."}, "notes": ["The force constants are from frozen waves at 8 distinct wavevectors, on a superlattice that is at least 10 Å across.", "The LO–TO splitting is from Born charges and ε∞ found by perturbation theory with r²SCAN.", "The sums over the modes are given whether or not the crystal survives to each temperature, and leave out anharmonicity and thermal expansion.", "An instability between the calculated wavevectors could be missed, as could a weak one to a uniform strain.", "The Debye temperature is that of a Debye spectrum with the same mean frequency, and can lie far from the usual one, which rests on the sound waves.", "The dispersion's lines are in the reciprocal axes of the conventional cell, and run from Γ up to the wave that doubles the primitive cell. A point with * is interpolated, which is least sure for the lowest branches, and can make a real mode imaginary. At ζ = 0 the longitudinal modes have their shift for that direction. Only the lowest and the highest modes are listed, and … stands for the rest.", "Wavevectors q are in the reciprocal axes of the conventional cell.", "The values leave out spin–orbit coupling.", "The remaining notes are on the crystal's structure and ground state.", "The gap in r²SCAN+rVV10 is typically 20 to 30% too narrow, by our tests."], "caution": "Some of these results are doubtful; see the notes after them.", "structure": {"cell": {"a": 5.157, "b": 16.126, "c": 7.79, "beta": 127.22}, "sites": [["Sn", "2a", 0, 0, 0], ["H", "4e", 0.1258, 0.209, 0.7978], ["H", "4e", 0.1425, 0.6065, 0.0237], ["H", "4e", 0.2829, 0.1904, 0.3112], ["H", "4e", 0.2486, 0.2243, 0.5151], ["H", "4e", 0.255, 0.6489, 0.6775], ["H", "4e", 0.4393, 0.5708, 0.883], ["H", "4e", 0.4399, 0.0823, 0.7866], ["C", "4e", 0.1389, 0.2266, 0.3439], ["C", "4e", 0.3565, 0.5866, 0.7211], ["P", "4e", 0.2527, 0.6046, 0.2384], ["O", "4e", 0.0454, 0.5416, 0.2479], ["O", "4e", 0.1914, 0.6959, 0.2835], ["O", "4e", 0.3831, 0.0942, 0.1109]], "relaxed_in": "r²SCAN+rVV10", "starting_structure": "a measured one from the Crystallography Open Database"}, "values": {"has_imaginary_modes": null, "highest_frequency_cm-1": 3163, "optical_frequencies_at_gamma_cm-1": [26, 43, 48, 50, 67, 71, 78, 86, 88, 90, 90, 100, 104, 113, 114, 120, 120, 123, 132, 139, 140, 143, 144, 150, 155, 162, 162, 164, 168, 169, 172, 177, 180, 189, 193, 196, 198, 201, 204, 223, 223, 231, 243, 253, 259, 260, 262, 269, 271, 272, 274, 424, 433, 433, 435, 460, 461, 461, 465, 522, 523, 525, 527, 534, 534, 593, 594, 776, 778, 790, 791, 794, 795, 799, 804, 805, 806, 807, 809, 987, 989, 991, 993, 1018, 1022, 1023, 1026, 1042, 1043, 1043, 1048, 1071, 1086, 1089, 1090, 1156, 1157, 1161, 1162, 1172, 1173, 1177, 1178, 1188, 1191, 1192, 1193, 1209, 1209, 1219, 1220, 1439, 1441, 1441, 1444, 1445, 1446, 1446, 1446, 1456, 1456, 1468, 1468, 1468, 1470, 1477, 1477, 1484, 1485, 1502, 1502, 2460, 2460, 2461, 2461, 3041, 3041, 3044, 3044, 3045, 3046, 3046, 3046, 3131, 3131, 3132, 3132, 3146, 3146, 3146, 3146, 3153, 3153, 3154, 3154, 3162, 3162, 3162, 3163], "frequencies_at_zone_boundary_cm-1": {"q = (0, 1/2, 0)": [18, 18, 25, 25, 33, 33, 60, 60, 76, 76, 88, 88, 90, 90, 102, 102, 115, 115, 120, 120, 127, 127, 141, 141, 145, 145, 150, 150, 164, 164, 167, 167, 171, 171, 180, 180, 187, 187, 200, 200, 208, 208, 224, 224, 235, 235, 258, 258, 261, 261, 270, 270, 275, 275, 433, 433, 435, 435, 461, 461, 465, 465, 522, 522, 526, 526, 534, 534, 594, 594, 777, 777, 791, 791, 796, 796, 800, 800, 806, 806, 813, 813, 990, 990, 993, 993, 1022, 1022, 1027, 1027, 1042, 1042, 1050, 1050, 1087, 1087, 1092, 1092, 1156, 1156, 1163, 1163, 1173, 1173, 1178, 1178, 1191, 1191, 1192, 1192, 1209, 1209, 1219, 1219, 1439, 1439, 1443, 1443, 1445, 1445, 1446, 1446, 1456, 1456, 1468, 1468, 1470, 1470, 1477, 1477, 1485, 1485, 1502, 1502, 2460, 2460, 2461, 2461, 3041, 3041, 3044, 3044, 3045, 3045, 3046, 3046, 3132, 3132, 3132, 3132, 3146, 3146, 3146, 3146, 3153, 3153, 3154, 3154, 3162, 3162, 3163, 3163], "q = (0, 1/2, 1/2)": [32, 32, 42, 42, 55, 55, 58, 58, 79, 79, 86, 86, 94, 94, 106, 106, 112, 112, 133, 133, 136, 136, 136, 136, 139, 139, 143, 143, 157, 157, 169, 169, 178, 178, 178, 178, 188, 188, 201, 201, 206, 206, 227, 227, 230, 230, 259, 259, 260, 260, 269, 269, 278, 278, 425, 425, 432, 432, 460, 460, 464, 464, 522, 522, 537, 537, 539, 539, 595, 595, 775, 775, 789, 789, 794, 794, 801, 801, 803, 803, 811, 811, 987, 987, 990, 990, 1018, 1018, 1021, 1021, 1043, 1043, 1045, 1045, 1072, 1072, 1098, 1098, 1155, 1155, 1164, 1164, 1175, 1175, 1175, 1175, 1191, 1191, 1191, 1191, 1214, 1214, 1218, 1218, 1440, 1440, 1443, 1443, 1447, 1447, 1447, 1447, 1462, 1462, 1463, 1463, 1472, 1472, 1473, 1473, 1494, 1494, 1494, 1494, 2461, 2461, 2463, 2463, 3042, 3042, 3043, 3043, 3046, 3046, 3046, 3046, 3132, 3132, 3132, 3132, 3146, 3146, 3146, 3146, 3154, 3154, 3154, 3154, 3162, 3162, 3162, 3162], "q = (0, 0, 1/2)": [33, 33, 41, 41, 52, 52, 62, 62, 76, 76, 88, 88, 94, 94, 105, 105, 114, 114, 132, 132, 134, 134, 136, 136, 139, 139, 143, 143, 156, 156, 170, 170, 176, 176, 180, 180, 186, 186, 203, 203, 206, 206, 220, 220, 236, 236, 255, 255, 262, 262, 269, 269, 278, 278, 425, 425, 432, 432, 460, 460, 464, 464, 522, 522, 536, 536, 539, 539, 595, 595, 775, 775, 788, 788, 794, 794, 801, 801, 804, 804, 811, 811, 986, 986, 990, 990, 1018, 1018, 1021, 1021, 1043, 1043, 1045, 1045, 1071, 1071, 1098, 1098, 1155, 1155, 1164, 1164, 1175, 1175, 1175, 1175, 1190, 1190, 1191, 1191, 1214, 1214, 1218, 1218, 1440, 1440, 1443, 1443, 1447, 1447, 1447, 1447, 1462, 1462, 1463, 1463, 1472, 1472, 1473, 1473, 1494, 1494, 1494, 1494, 2462, 2462, 2464, 2464, 3042, 3042, 3043, 3043, 3046, 3046, 3046, 3046, 3132, 3132, 3132, 3132, 3146, 3146, 3146, 3146, 3154, 3154, 3154, 3154, 3162, 3162, 3162, 3162], "q = (1/2, 1/2, 1/2)": [47, 47, 60, 60, 67, 67, 76, 76, 82, 82, 82, 82, 91, 91, 97, 97, 117, 117, 123, 123, 132, 132, 133, 133, 144, 144, 150, 150, 150, 150, 166, 166, 172, 172, 180, 180, 180, 180, 206, 206, 206, 206, 224, 224, 232, 232, 259, 259, 260, 260, 270, 270, 279, 279, 423, 423, 428, 428, 460, 460, 463, 463, 525, 525, 532, 532, 532, 532, 594, 594, 778, 778, 787, 787, 788, 788, 800, 800, 803, 803, 812, 812, 988, 988, 988, 988, 1017, 1017, 1018, 1018, 1049, 1049, 1050, 1050, 1072, 1072, 1076, 1076, 1164, 1164, 1173, 1173, 1174, 1174, 1190, 1190, 1190, 1190, 1202, 1202, 1209, 1209, 1237, 1237, 1444, 1444, 1445, 1445, 1450, 1450, 1452, 1452, 1458, 1458, 1458, 1458, 1475, 1475, 1475, 1475, 1492, 1492, 1492, 1492, 2461, 2461, 2461, 2461, 3042, 3042, 3042, 3042, 3046, 3046, 3046, 3046, 3132, 3132, 3132, 3132, 3146, 3146, 3146, 3146, 3154, 3154, 3154, 3154, 3162, 3162, 3162, 3162], "q = (1/2, 0, 1/2)": [48, 48, 59, 59, 68, 68, 74, 74, 81, 81, 82, 82, 94, 94, 101, 101, 112, 112, 125, 125, 128, 128, 138, 138, 140, 140, 148, 148, 160, 160, 162, 162, 169, 169, 177, 177, 187, 187, 205, 205, 207, 207, 220, 220, 236, 236, 256, 256, 262, 262, 270, 270, 279, 279, 423, 423, 428, 428, 460, 460, 463, 463, 525, 525, 532, 532, 532, 532, 594, 594, 777, 777, 786, 786, 788, 788, 800, 800, 803, 803, 812, 812, 988, 988, 988, 988, 1017, 1017, 1018, 1018, 1049, 1049, 1050, 1050, 1073, 1073, 1076, 1076, 1164, 1164, 1173, 1173, 1174, 1174, 1190, 1190, 1190, 1190, 1202, 1202, 1209, 1209, 1237, 1237, 1444, 1444, 1445, 1445, 1450, 1450, 1452, 1452, 1458, 1458, 1458, 1458, 1475, 1475, 1476, 1476, 1492, 1492, 1492, 1492, 2461, 2461, 2461, 2461, 3042, 3042, 3042, 3042, 3046, 3046, 3046, 3046, 3132, 3132, 3132, 3132, 3146, 3146, 3146, 3146, 3154, 3154, 3154, 3154, 3162, 3162, 3163, 3163], "q = (1/2, 1/2, 0)": [50, 50, 59, 59, 62, 62, 68, 68, 77, 77, 86, 86, 95, 95, 97, 97, 114, 114, 119, 119, 130, 130, 136, 136, 140, 140, 148, 148, 153, 153, 162, 162, 172, 172, 176, 176, 191, 191, 201, 201, 203, 203, 226, 226, 231, 231, 259, 259, 260, 260, 275, 275, 281, 281, 421, 421, 428, 428, 459, 459, 462, 462, 525, 525, 533, 533, 538, 538, 594, 594, 776, 776, 787, 787, 788, 788, 800, 800, 803, 803, 806, 806, 986, 986, 990, 990, 1017, 1017, 1017, 1017, 1045, 1045, 1054, 1054, 1071, 1071, 1076, 1076, 1162, 1162, 1173, 1173, 1174, 1174, 1188, 1188, 1191, 1191, 1198, 1198, 1215, 1215, 1226, 1226, 1442, 1442, 1447, 1447, 1450, 1450, 1453, 1453, 1462, 1462, 1465, 1465, 1469, 1469, 1479, 1479, 1487, 1487, 1497, 1497, 2461, 2461, 2461, 2461, 3042, 3042, 3042, 3042, 3046, 3046, 3047, 3047, 3131, 3131, 3132, 3132, 3146, 3146, 3146, 3146, 3154, 3154, 3154, 3154, 3162, 3162, 3162, 3162], "q = (1/2, 0, 0)": [51, 54, 56, 60, 60, 61, 72, 72, 72, 80, 82, 90, 93, 95, 95, 96, 113, 120, 122, 123, 124, 126, 131, 139, 142, 144, 149, 150, 151, 153, 154, 162, 172, 174, 175, 183, 189, 193, 201, 202, 202, 203, 217, 225, 236, 237, 256, 257, 261, 262, 276, 276, 281, 282, 420, 422, 428, 428, 458, 460, 461, 462, 525, 525, 532, 536, 536, 538, 594, 594, 776, 777, 786, 787, 787, 790, 798, 802, 802, 804, 805, 806, 986, 987, 990, 990, 1017, 1017, 1017, 1017, 1045, 1046, 1053, 1055, 1070, 1072, 1074, 1077, 1161, 1164, 1172, 1173, 1173, 1175, 1187, 1188, 1191, 1191, 1198, 1198, 1214, 1216, 1225, 1226, 1442, 1443, 1447, 1447, 1450, 1451, 1452, 1453, 1461, 1463, 1464, 1465, 1469, 1470, 1478, 1480, 1486, 1487, 1497, 1497, 2461, 2461, 2461, 2461, 3042, 3042, 3042, 3042, 3046, 3046, 3046, 3047, 3131, 3132, 3132, 3132, 3146, 3146, 3146, 3146, 3154, 3154, 3154, 3154, 3162, 3162, 3162, 3162]}, "dispersion_cm-1": {"(ζ, 0, 0)": {"ζ = 0": [0, 0, 0, 26, 43, 48, 50, 67, 71, 78, 86, 88, 90, 90, 101, 104, 113, "…", 3154, 3162, 3162, 3162, 3163], "ζ = 1/4*": [35, 46, 47, 52, 61, 64, 71, 73, 74, 77, 80, 85, 92, 96, 102, "…", 3154, 3162, 3162, 3162, 3162], "ζ = 1/2": [51, 54, 56, 59, 59, 61, 72, 72, 72, 80, 82, 90, 93, 95, 95, 96, 113, "…", 3153, 3154, 3154, 3154, 3162, 3162, 3162, 3162]}, "(0, ζ, 0)": {"ζ = 0": [0, 0, 0, 26, 43, 48, 50, 67, 71, 78, 86, 90, 90, 90, 100, 104, 113, 115, "…", 3154, 3162, 3162, 3162, 3163], "ζ = 1/4*": [9, 13, 16, 24, 37, 44, 55, 64, 72, 78, 86, 89, 90, 90, 100, "…", 3154, 3154, 3162, 3162, 3162, 3163], "ζ = 1/2": [18, 18, 25, 25, 33, 33, 60, 60, 76, 76, 88, 88, 90, 90, 102, 102, 115, 115, 120, 120, 127, 127, 141, 141, 145, 145, 150, 150, 164, 164, "…", 3146, 3146, 3153, 3153, 3154, 3154, 3162, 3162, 3163, 3163]}, "(0, 0, ζ)": {"ζ = 0": [0, 0, 0, 26, 43, 48, 50, 67, 71, 78, 86, 88, 90, 90, 100, 104, 113, "…", 3154, 3162, 3162, 3162, 3163], "ζ = 1/4*": [22, 26, 30, 35, 40, 47, 63, 67, 73, 80, 81, 89, 91, 91, 101, "…", 3154, 3162, 3162, 3162, 3162], "ζ = 1/2": [33, 33, 41, 41, 52, 52, 62, 62, 76, 76, 88, 88, 94, 94, 105, 105, 114, 114, 132, 132, 134, 134, 136, 136, 139, 139, 143, 143, 156, 156, "…", 3146, 3146, 3154, 3154, 3154, 3154, 3162, 3162, 3162, 3162]}}, "density_of_states": {"bin_width_cm-1": 200, "percent_of_modes": [24, 10, 10, 4, 6, 15, 3, 12, 0, 0, 0, 0, 2, 0, 0, 15]}, "mean_frequency_cm-1": 1081, "mean_frequency_by_element_cm-1": {"Sn": 156, "H": 1591, "C": 677, "P": 574, "O": 486}, "debye_temperature_of_the_mean_frequency_K": 2075, "widest_gap_cm-1": 957, "branch_groups": [{"branches": 46, "range_cm-1": [0, 243], "kinetic_energy_percent": {"O": 29, "H": 27, "C": 23, "Sn": 11}}, {"branches": 8, "range_cm-1": [252, 291], "kinetic_energy_percent": {"O": 47, "C": 20, "H": 18}}, {"branches": 4, "range_cm-1": [420, 438], "kinetic_energy_percent": {"O": 85}}, {"branches": 4, "range_cm-1": [458, 465], "kinetic_energy_percent": {"O": 65, "P": 17}}, {"branches": 6, "range_cm-1": [522, 549], "kinetic_energy_percent": {"O": 36, "C": 30, "P": 26}}, {"branches": 2, "range_cm-1": [593, 596], "kinetic_energy_percent": {"C": 63, "Sn": 19, "H": 18}}, {"branches": 2, "range_cm-1": [774, 778], "kinetic_energy_percent": {"H": 80, "C": 16}}, {"branches": 10, "range_cm-1": [785, 816], "kinetic_energy_percent": {"H": 53, "O": 18, "C": 16, "P": 12}}, {"branches": 4, "range_cm-1": [986, 993], "kinetic_energy_percent": {"H": 84}}, {"branches": 4, "range_cm-1": [1016, 1027], "kinetic_energy_percent": {"H": 70, "O": 18}}, {"branches": 4, "range_cm-1": [1041, 1058], "kinetic_energy_percent": {"O": 44, "H": 29, "C": 23}}, {"branches": 4, "range_cm-1": [1070, 1106], "kinetic_energy_percent": {"O": 71, "P": 21}}, {"branches": 16, "range_cm-1": [1155, 1237], "kinetic_energy_percent": {"H": 58, "O": 18, "C": 14, "P": 11}}, {"branches": 20, "range_cm-1": [1439, 1503], "kinetic_energy_percent": {"H": 94}}, {"branches": 4, "range_cm-1": [2460, 2465], "kinetic_energy_percent": {"H": 97}}, {"branches": 8, "range_cm-1": [3041, 3047], "kinetic_energy_percent": {"H": 98}}, {"branches": 4, "range_cm-1": [3131, 3133], "kinetic_energy_percent": {"H": 90}}, {"branches": 4, "range_cm-1": [3146, 3146], "kinetic_energy_percent": {"H": 91}}, {"branches": 4, "range_cm-1": [3153, 3154], "kinetic_energy_percent": {"H": 90}}, {"branches": 4, "range_cm-1": [3162, 3163], "kinetic_energy_percent": {"H": 91}}], "zero_point_energy_meV_per_atom": 201.1, "vibrational_free_energy_meV_per_atom": {"50 K": 201, "100 K": 199, "200 K": 192, "298 K": 180, "600 K": 123, "1000 K": 9}, "vibrational_entropy_J_per_K_mol_atoms": {"50 K": 1.6, "100 K": 4.5, "200 K": 9.5, "298 K": 13.3, "600 K": 22.7, "1000 K": 31.8}, "isochoric_heat_capacity_J_per_K_mol_atoms": {"50 K": 2.8, "100 K": 5.7, "200 K": 8.7, "298 K": 10.9, "600 K": 16.0, "1000 K": 19.5}, "isochoric_specific_heat_at_298_K_J_per_g_K": 0.867, "mean_on_site_force_constant_N_per_m": {"Sn": 326, "H": 216, "C": 769, "P": 980, "O": 369}, "rms_displacement_along_one_axis_at_298_K_Å": null, "rms_displacement_along_one_axis_at_0_K_Å": null, "rms_displacement_by_axis_at_298_K_Å": null}, "ground_state": {"method": "r²SCAN+rVV10", "program": "dft", "energy_above_hull_meV_per_atom": 133, "magnetic_order": "none"}, "notes_on_the_results": {"notes": ["The mode of 18 cm⁻¹ at q = (0, 1/2, 0) is within the calculation's noise of zero, and so might be imaginary.", "The optical frequencies at Γ are without the shift of the longitudinal modes, which takes none above the highest.", "The zone's boundary is listed only where a wave doubles the cell. The softest mode there has 38% of its kinetic energy on Sn, 28% on O, 18% on P and 12% on C, and moves the atoms mostly along c.", "A mode at Γ or on the zone's boundary is too soft, beside the calculation's noise, to be sure of its frequency or that it's real, so the displacements are unsettled and may be far off, and the sums at 50 to 200 K are less sure than the rest.", "The remaining notes are on the crystal's structure and ground state.", "Its volume ends 7% smaller than in the measured structure from which it began. The calculation leaves out thermal and zero-point expansion."]}, "run_times": {"this_property": ["r²SCAN+rVV10 single point, 375 runs: from 8 s (54 atoms, 32 k-points) to 1.8 min (108 atoms, 16 k-points) on 16 vCPUs, summing to 2.9 h.", "r²SCAN DFPT permittivity and Born charges with their ground state (54 atoms, 18 k-points, further k-points of its own for the field's response): 13 s on 16 vCPUs (AMD EPYC).", "phonopy, phonon spectrum and thermal properties from given force constants (54 atoms): 22 s on 4 vCPUs (AMD EPYC).", "phonopy, phonon density of states from given force constants (54 atoms): 7 s on 4 vCPUs (AMD EPYC).", "phonopy, phonon dispersion from given force constants (54 atoms): 3 s on 4 vCPUs (AMD EPYC).", "Together these used 47 vCPU-hours."]}}